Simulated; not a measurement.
{"formula": "ZrRh5Al4", "space_group": "P4/mmm", "property": "magnetic ground state among collinear orders", "method": {"name": "r²SCAN", "program": "dft", "known_error": "On metals with no moment on V to Ni or in an f shell in our tests, it told rightly whether a magnet has a net moment or is an antiferromagnet in 4 of 7, gave moments to 7 of 18 that have no magnetic order, and made weak magnets' moments several times too large. Its competing phases and elements may have used any of our builds. Put on one zero, their energies agreed within 0.13 meV per atom in nine of ten, but about one magnetic run in fifty ended in another state."}, "structure": {"cell": {"a": 2.968, "c": 15.953}, "sites": [["Zr", "1a", 0, 0, 0], ["Rh", "1d", 0.5, 0.5, 0.5], ["Rh", "2h", 0.5, 0.5, 0.1236], ["Rh", "2h", 0.5, 0.5, 0.3133], ["Al", "2g", 0, 0, 0.2145], ["Al", "2g", 0, 0, 0.4054]], "relaxed_in": "r²SCAN", "starting_structure": "a calculated one from the Alexandria database"}, "values": {"magnetic_order": "none", "kind_of_order_is_decided_in_this_method": true, "net_moment_μB_per_formula_unit": 0.0}, "ground_state": {"method": "r²SCAN", "program": "dft", "energy_above_hull_meV_per_atom": 23}, "notes_on_the_results": {"notes": ["No lower state came from starting with parallel or opposed spins."]}}